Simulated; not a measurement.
{"formula": "BiVO4", "space_group": "I4_1/a", "property": "pair of antisites", "of": {"defect": "Bi and V on each other's sites", "ends_as": "another defect, in which an exchanged atom lies far from the site that it was given", "charge": 0}, "method": {"name": "r²SCAN supercell, relaxed in a fixed cell", "program": "dft", "known_error": "It wasn't checked against measurement; in seven tests a larger cell changed it by up to 0.34 eV, and may change it by more where the two atoms aren't neighbours or leave their sites."}, "notes": ["Two nearby atoms of unlike elements, from among Bi and V, were exchanged in a supercell of 60 atoms that repeats every 10.0 Å, and all atoms were relaxed in the fixed cell.", "Only the neutral defect was calculated, though in a crystal with a gap a charged one may cost less.", "The values leave out spin–orbit coupling.", "The remaining notes are on the crystal's structure and ground state.", "With spin–orbit coupling a gap in r²SCAN is usually too narrow, so it needn't be nearer the real one than the gap without."], "caution": "Some of these results are doubtful; see the notes after them.", "values": {"energy_to_exchange_two_nearby_atoms_eV": 2.56}, "structure": {"origin_choice": 2, "cell": {"a": 5.121, "c": 11.621}, "sites": [["Bi", "4a", 0, 0.25, 0.125], ["V", "4b", 0, 0.25, 0.625], ["O", "16f", 0.1391, 0.0011, 0.7037]], "relaxed_in": "r²SCAN", "starting_structure": "a calculated one from the Materials Project"}, "ground_state": {"method": "r²SCAN", "program": "dft", "energy_above_hull_meV_per_atom": 0, "magnetic_order": "none"}, "notes_on_the_results": {"notes": ["The cheapest pair is Bi–V (3.62 Å), whose exchange takes 2.56 eV.", "The exchanged V ends 1.0 Å from the site that it was given, so the energy is that of what the swap turns into, and not of a plain pair of antisites. The distances that shorten by 0.4 Å or more, to under 3.6 Å, are 1 O–V from 2.43 to 1.58 Å, 3 O–V from 2.45 to 1.84 Å, 1 V–V from 3.62 to 2.93 Å, 1 V–V from 3.87 to 3.47 Å, 1 Bi–V from 3.87 to 3.47 Å, 1 O–V from 3.00 to 2.52 Å and 8 more, which may include new bonds. Besides, 1 V and 1 O move by 1.0 to 1.9 Å.", "The crystal's gap in r²SCAN is 2.42 eV, and the swap leaves 2.0 empty states in it, about 1.8 eV above the valence band.", "A learned potential (PET-OMat) gave DFT its first guesses, and found no other low minimum by pushing the atoms around this pair, leaving aside any in which it goes back. Also relaxed: Bi–V (3.87 Å) from a pushed guess, 0.54 eV higher; Bi–V (3.87 Å) from its first guess, 0.88 eV higher.", "The remaining notes are on the crystal's structure and ground state.", "The crystal's relaxation began in space group C2/c with 12 atoms in the primitive cell, and ended within 0.03 Å of the higher symmetry of space group I4_1/a.", "Without spin–orbit coupling, a wide gap in r²SCAN of an oxide of Bi is typically within about 10% of the measured edge of absorption."]}, "run_times": {"this_property": ["The learned potential PET-OMat, relaxations of a supercell with an antisite pair (60 atoms, 2 defect positions): 72 s on 16 vCPUs (Intel Xeon).", "r²SCAN relaxation in a fixed cell, 4 runs (60 atoms, 2×2×2 k-mesh): from 73 s (4 steps) to 12 min (30 steps) on 16 vCPUs, summing to 28 min.", "r²SCAN single point, 7 runs (60 atoms): from 29 s (3×3×3 k-mesh) to 84 s (2×2×2 k-mesh, spin-polarised) on 16 vCPUs (AMD EPYC), summing to 6.7 min.", "r²SCAN single point, 2 runs (12 atoms): 3 s (40 k-points) and 5 s (135 k-points) on 4 vCPUs (Intel Xeon).", "Together these used 9.5 vCPU-hours.", "Its runs, timed or not, include those on the perfect crystal."]}}